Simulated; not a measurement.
{"formula": "Sn0.238Ge0.762O2", "space_group": "P4_2/mnm", "property": "random alloy", "of": {"alloy": "Sn1-xGexO2", "x": 0.762}, "method": {"name": "r²SCAN on a special quasirandom cell of 126 atoms, at 0 K and without the entropy of mixing; the gap is HSE06's without spin–orbit coupling, self-consistent on one k-point, plus what a dense mesh adds in the end members, and with degenerate band edges averaged", "program": "The DFT code, and icet 4.0 for the arrangement", "known_error": "In our tests on 31 oxides and halides of Zn, Cd, Ga, In, Ge, Sn or Sb, HSE06's gap was nearly always narrower than the measured one, by 0.55 eV on average; in 15 alloys, mostly of tetrahedral semiconductors, its bowing was 0.2 eV off on average."}, "notes": ["The distances are means over each shared site's 6 nearest atoms.", "Our list of phases has no other structure of this formula, so none was compared."], "values": {"band_gap_eV": 3.32, "band_gap_with_spin_orbit_eV": 3.32, "gap_type": "direct", "valence_top_at": "Γ", "conduction_bottom_at": "Γ", "bowing_at_this_x_eV": 1.15, "end_members_gaps_in_this_structure_eV": {"SnO2": 2.84, "GeO2": 3.74}, "mixing_energy_meV_per_atom": 35.2, "interaction_parameter_eV_per_shared_site": 0.582, "formation_energy_eV_per_atom": -1.795, "density_g_per_cm3": 6.43, "volume_Å3_per_atom": 9.95, "volume_above_vegards_law_percent": 0.3, "mean_nearest_neighbour_distances_Å": {"Sn–O": 2.03, "Ge–O": 1.9}}, "structure": {"cell": {"a": 4.498, "c": 2.951}, "sites": [[{"Sn": 0.238, "Ge": 0.762}, "2a", 0, 0, 0], ["O", "4f", 0.306, 0.306, 0]], "relaxed_in": "r²SCAN", "starting_structure": "one between the relaxed SnO2 and GeO2, both begun in the structure of SnO2, which is a measured one from the Crystallography Open Database"}, "ground_state": {"method": "r²SCAN", "program": "dft", "energy_above_hull_meV_per_atom": 35}, "notes_on_the_results": {"notes": ["The structure is the supercell's average, in SnO2's symmetry, and the atoms lie up to 0.19 Å from its sites. A learned potential took the relaxation's first steps, and DFT finished it.", "The formation energy is relative to diamond Ge, grey Sn and O₂ molecules."]}, "run_times": {"this_property": ["r²SCAN single point, 7 runs (6 atoms): from 2 s (72 k-points) to 7 s (160 k-points, spin-polarised) on 4 vCPUs, summing to 30 s.", "r²SCAN relaxation, 2 runs (6 atoms, 4 steps): 6 s (175 k-points) and 8 s (160 k-points) on 4 vCPUs.", "r²SCAN relaxation (126 atoms, 2×2×2 k-mesh, 4 steps): 7.8 min on 16 vCPUs (Intel Xeon).", "r²SCAN single point with band energies, 6 runs (6 atoms): from 2 s (160 k-points, bands at 3 k-points) to 4 s (175 k-points, bands at 93 k-points) on 4 vCPUs, summing to 16 s.", "r²SCAN single point with band energies (126 atoms, 1 k-point, bands at 1 k-point): 52 s on 16 vCPUs (AMD EPYC).", "r²SCAN+SOC single point with band energies, 3 runs (6 atoms): from 9 s (21 k-points, bands at 1 k-point) to 10 s (72 k-points, bands at 9 k-points) on 4 vCPUs, summing to 28 s.", "The learned potential PET-MAD, first guess at the structure, which DFT may not use (6 atoms): 22 s on 4 vCPUs (Intel Xeon).", "The learned potential PET-MAD, relaxations of the shaken end members, with the choice of their supercell (126 atoms): 35 s on 4 vCPUs (Intel Xeon).", "HSE06 single point with band energies, 4 runs (6 atoms, bands at 1 k-point): from 12 s (200 k-points) to 17 s (175 k-points) on 16 vCPUs (AMD EPYC), summing to 57 s.", "icet and the learned potential PET-MAD, search for a special quasirandom structure, and its relaxation to start DFT from (126 atoms): 62 s on 4 vCPUs (Intel Xeon).", "HSE06 single point with unfolded bands (126 atoms, 1 k-point, bands at 1 k-point): 12 min on 16 vCPUs (AMD EPYC).", "Together these used 6.1 vCPU-hours.", "Of these, the runs added for a random alloy's supercell used 6.1 vCPU-hours.", "Its runs, timed or not, include those on its pure end members."]}}